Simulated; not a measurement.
{"formula": "Mg3In2Ga4", "space_group": "C2/c", "property": "plasma frequency and Fermi velocity", "method": {"name": "r²SCAN", "program": "The DFT code and BoltzTraP2 26.3.1", "known_error": "In our tests on 28 metals, its plasma frequencies missed the measured ones by 13% in the median and were mostly too high, most of all in the magnets Fe and FeSn, at 1.7 and 2.6 times the measured."}, "notes": ["The sums over the Fermi surface are at 300 K, without spin–orbit coupling. The plasma frequency is Drude's, unscreened. All electrons are taken to have one mean free path λ, which isn't calculated. Correlations that make electrons heavier are left out."], "caution": "Some of these results are doubtful; see the notes after them.", "structure": {"cell": {"a": 14.18, "b": 10.056, "c": 5.219, "beta": 100.7}, "sites": [["Mg", "4e", 0, 0.1379, 0.25], ["Mg", "8f", 0.1553, 0.3813, 0.1044], ["In", "8f", 0.1254, 0.1139, 0.8056], ["Ga", "8f", 0.0494, 0.3764, 0.5475], ["Ga", "8f", 0.2459, 0.1394, 0.3496]], "relaxed_in": "r²SCAN", "starting_structure": "a calculated one from the Alexandria database"}, "values": {"plasma_frequency_eV": 5.83, "rms_fermi_velocity_1e5_m_per_s": 8.59, "resistivity_times_mean_free_path_1e-16_ohm_m2": 13.6, "lowest_plasma_frequency_eV": 5.26, "highest_plasma_frequency_eV": 6.21, "resistivity_times_mean_free_path_along_best_axis_1e-16_ohm_m2": 12.2, "resistivity_times_mean_free_path_along_worst_axis_1e-16_ohm_m2": 15.8}, "ground_state": {"method": "r²SCAN", "program": "dft", "energy_above_hull_meV_per_atom": 96, "magnetic_order": "none"}, "notes_on_the_results": {"notes": ["The plasma frequency is 6.21 eV at 28° from [101], 5.97 along b and 5.26 at 22° from [10−1], with a root mean square of 5.83. On their own k-mesh, these sums have 0.36 states per eV and atom at the Fermi level.", "The resistivity times λ is 12.2 × 10⁻¹⁶ Ω m² at 32° from [101], 13.2 along b and 15.8 at 18° from [10−1], with a harmonic mean of 13.6.", "A check of the slopes at some points suggests that the interpolation makes the plasma frequency about 5% too low."]}, "run_times": {"this_property": ["r²SCAN single point with band energies, 18 runs (18 atoms, 135 k-points): from 11 s (bands at 63 k-points) to 4.0 min (bands at 1,590 k-points) on 16 vCPUs, summing to 34 min.", "BoltzTraP2, band interpolation and Boltzmann transport, 4 runs (18 atoms): from 6 s (8 bands, 63 irreducible k-points) to 16 s (9 bands, 1,208 irreducible k-points) on 4 vCPUs (AMD EPYC), summing to 44 s.", "BoltzTraP2, band interpolation and Boltzmann transport, 2 runs (18 atoms, 9 bands): 64 s (3,554 irreducible k-points) and 3.8 min (9,541 irreducible k-points) on 32 vCPUs.", "Together these used 12 vCPU-hours."]}}